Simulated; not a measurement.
{"material": "amorphous Ta₆₃Ti₃₇ oxide", "nominal_atomic_percent": {"O": 69.83, "Ta": 19.0, "Ti": 11.16}, "how_its_cells_were_made": "The learned potential PET-MAD-S 1.6 cooled 6 melts of about 98 atoms (starting temperature 3900 to 4400 K) at 86 to 96 K/ps, with its pressure corrected to DFT's, to 45% of their starting temperature, and then to 300 K in a few ps. VASP, in r²SCAN+rVV10 without spin, then relaxed each glass's atoms and volume at 0 K. Springs kept the hot anions from pairing. So fast a quench leaves more disorder than a real glass has, and the composition may really crystallise or unmix.", "cell": "Number 2 of 6. One cell's values scatter about the glass's.", "atoms_in_the_cell": {"O": 72, "Ta": 20, "Ti": 11}, "structure": {"method": "A learned potential's quench, last relaxed in r²SCAN+rVV10 by our DFT code.", "cubic_cell_side_angstrom": 11.117, "positions_angstrom": {"O": [[11.0, 4.33, 2.23], [10.27, 6.85, 7.13], [1.5, 5.27, 7.33], [3.17, 6.59, 9.18], [8.02, 3.18, 6.13], [8.5, 8.1, 8.92], [0.84, 3.5, 9.42], [8.66, 4.88, 8.35], [4.26, 3.77, 0.45], [1.14, 7.75, 0.85], [4.96, 8.43, 9.04], [5.85, 3.74, 7.85], [6.12, 10.37, 0.21], [0.14, 6.26, 9.51], [9.48, 4.44, 4.27], [10.79, 2.93, 6.8], [11.03, 1.1, 10.33], [5.76, 2.14, 10.13], [9.11, 8.94, 0.5], [6.7, 6.44, 7.43], [6.97, 4.72, 2.67], [2.27, 7.95, 5.23], [3.07, 8.37, 2.44], [2.12, 2.26, 7.37], [9.11, 9.75, 3.45], [4.58, 6.35, 1.16], [5.36, 10.9, 9.03], [10.85, 7.47, 4.68], [0.78, 5.29, 5.09], [4.42, 10.23, 4.02], [1.61, 0.34, 5.19], [1.69, 6.11, 2.86], [7.62, 7.6, 5.05], [4.27, 0.7, 6.3], [10.45, 9.8, 9.19], [3.08, 1.36, 9.99], [3.15, 3.53, 5.56], [3.65, 1.62, 3.74], [8.9, 6.13, 10.81], [0.25, 10.16, 0.89], [8.89, 0.43, 1.14], [1.85, 9.66, 10.04], [9.4, 1.12, 4.84], [5.06, 1.55, 1.51], [3.3, 4.0, 8.99], [8.22, 10.62, 9.8], [1.12, 0.21, 8.07], [5.96, 2.68, 4.5], [5.73, 5.44, 10.01], [5.04, 7.16, 3.92], [2.16, 2.41, 1.92], [4.41, 5.84, 5.98], [6.65, 5.09, 5.3], [3.5, 10.69, 0.62], [0.85, 2.84, 4.41], [7.03, 9.61, 7.75], [9.75, 6.87, 2.47], [8.53, 2.52, 2.91], [6.91, 0.41, 3.29], [3.33, 9.94, 7.59], [5.02, 8.62, 6.06], [10.88, 1.24, 2.77], [9.06, 0.66, 7.68], [4.38, 4.51, 3.25], [6.62, 7.81, 10.82], [9.53, 9.43, 6.29], [1.9, 10.61, 2.64], [3.43, 8.1, 11.04], [2.07, 5.27, 0.2], [7.0, 7.31, 2.15], [6.45, 11.1, 5.81], [1.53, 7.98, 7.75]], "Ta": [[1.74, 5.18, 9.48], [8.78, 0.48, 2.99], [0.86, 6.91, 6.32], [9.46, 6.48, 8.94], [8.57, 7.33, 1.07], [3.93, 2.96, 2.06], [4.98, 3.77, 9.66], [10.0, 10.69, 10.86], [6.72, 9.42, 9.76], [3.71, 8.5, 4.19], [1.68, 1.12, 3.4], [2.87, 8.56, 8.98], [5.39, 0.76, 4.43], [9.22, 8.45, 4.8], [4.85, 0.59, 10.92], [2.04, 9.5, 0.94], [7.67, 3.79, 4.12], [5.3, 10.27, 7.14], [1.31, 3.66, 6.16], [1.4, 1.66, 9.27]], "Ti": [[4.65, 4.3, 5.13], [9.33, 1.88, 6.44], [2.47, 6.67, 1.29], [10.43, 3.05, 3.26], [2.4, 0.43, 6.78], [4.95, 7.05, 10.45], [9.06, 9.97, 8.07], [0.01, 5.85, 3.34], [7.23, 4.62, 7.21], [5.71, 6.12, 2.53], [5.97, 6.97, 5.93]]}}, "density": {"method": "The volume that VASP's r²SCAN+rVV10 gave after the learned potential's quench.", "known_error": "It was 4% from the measured density (root mean square) in 45 oxide glasses and dense films.", "g_per_cm3": 6.4}, "thermal_conductivity": {"method": "Calculated by the harmonic theory of Allen and Feldman, in r²SCAN+rVV10 without spin, by our plane-wave PAW DFT code. That relaxed the cell's atoms again at its volume, to 0.003 eV/Å, and found its force constants by perturbation theory, at 500 eV and Γ. They were interpolated to 4×4×4 wavevectors, with the long-ranged forces of the Born charges. A mode's diffusivity sums its couplings to the others by the heat flux, and we gave that sum's delta function a Gaussian's standard deviation of 1.1 meV, which is four spacings of the lower half of the modes. The modes have Bose–Einstein statistics, and the structure is frozen at every temperature. Anharmonicity, the long free paths of sound waves, any electrons' heat and a film's interfaces are left out.", "known_error": "It usually reads low, and it failed its check on films. For about 55 bulk oxide glasses at room temperature, it gave a median 0.8 of the measured value, and 0.65 to 1.1 for eight in ten. About a quarter of those were measured as diffusivities, which we multiplied by our own heat capacities. For 19 oxide and nitride films the median was 0.8 too, but that range was 0.5 to 1.6, and it predicted the changes between one laboratory's films no better than assuming none. In–Zn and In–Ga–Zn oxides read 0.45 to 0.75, and no oxide of Hf or Zr could be checked. Other temperatures are nearly unchecked, and the cold values can be much lower still, as Si₃N₄'s was at 100 K.", "at_300_k_w_per_m_k": 0.707, "along_x_y_and_z_at_300_k_w_per_m_k": [0.669, 0.73, 0.723], "by_temperature_w_per_m_k": {"100 K": 0.359, "150 K": 0.49, "200 K": 0.585, "250 K": 0.655, "300 K": 0.707, "400 K": 0.776, "500 K": 0.816, "600 K": 0.841}}, "dielectric_response": {"method": "Perturbation theory in r²SCAN+rVV10 by our DFT code, on a shifted 2×2×2 mesh, with the ions' part from the harmonic modes at Γ. One soft mode can dominate that part in a cell.", "known_error": "These weren't themselves checked against measurements. In 356 oxide cells both constants were a median 2% above those of a method in VASP, whose static constant erred by about 25% against measured oxides. That one was 1.6 to 1.8 times too high for five of nine films with much La or Zr, and only 0.4 to 0.6 of the four highest measured constants, those of Nb₂O₅, SrTa₂O₆, LaLuO₃ and a bismuth borate.", "electronic_dielectric_constant": 4.54, "static_dielectric_constant": 20.0, "mean_born_charges_e": {"O": -2.52, "Ta": 6.38, "Ti": 4.89}}, "run_times": ["r²SCAN+rVV10 relaxation, perturbation theory with a field and Allen–Feldman sums in our DFT code (103 atoms): 659 s on 16 vCPUs (AMD EPYC)."]}